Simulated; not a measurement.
{"case": "H as an interstitial at the interface of Al(001) on Ge(001)", "method": "The results below are calculated by density functional theory, and not measured. Each follows the name of its functional. The learned potential PET-MAD relaxed 167 starting structures. From its lowest, the roomiest holes, forms found in other regions and displacements of the best, r²SCAN in our DFT code (PAW, 500 eV, Gaussian smearing of 0.1 eV) relaxed 41 to 0.02 eV/Å on a shifted 3×3 k-mesh, and gave the listed sites' values on 5×5. The slab has a dipole correction. Its two ends are held, at the distance that PET-MAD's relaxation or else the clean cell gave, unless r²SCAN's stress across it was over 0.3 GPa and so reset that. HSE06, also in our DFT code, ran on the whole cell at r²SCAN's structures. Its value is its difference from r²SCAN on 3×3, added to r²SCAN's. Taking that on 2×2 instead moves the energies and shifts that are given by up to 0.02 eV. For 3 of HSE06's sites our DFT code warned that a state with a gap or unpaired electrons might lie lower, which wasn't pursued. Band edges are the bulk crystal's in the same functional, placed in the cell by the potential at its atoms. For the lower density, only each region's lowest site, and any undistorted rival of a distorted one, were relaxed again by r²SCAN in a wider cell, with spin where they had it and values on 3×3. The meshes leave a change of under about 0.03 eV between the densities unresolved. A site has spin only where a moment is given. Nothing has spin–orbit coupling.", "check_against_measurements": "This method failed its check against measurements: r²SCAN missed 14 segregation and partition energies at silicides and germanides by 0.46 eV (root mean square), against 0.28 eV for guessing zero, though nearly all of those rest on one study each and about half weren't at equilibrium. Its shifts at the lowest site missed 22 measured changes in the effective barrier, mostly at unknown densities of dopant, by 0.26 eV, against 0.29 eV for guessing no change, and had the right sign for only 11 of the 15 that were 0.1 eV or more. No measurement tested the segregation energy from the semiconductor's interior, which site is lowest, the barriers themselves, or any value in HSE06 or at the lower density.", "numerical_checks": "In 24 cases at contacts, r²SCAN single points in VASP came within 0.08 eV of our DFT code's for one segregation energy each and any shift, and a finer k-mesh moved those by up to 0.04 eV. A longer search found no lower site for that energy but for a form of Se in Si that only a dense sheet can take. A slab thinner by a fifth moved four dopants' energies at one contact by up to 0.07 eV from the semiconductor's interior and 0.13 eV from the metal's.", "limits": "This is one ordered interface at 0 K, with one dopant atom in each cell. It has no steps, dislocations, vacancies, clusters or second phases, which can dominate a real sample, and nothing tests whether so much of the dopant would dissolve.", "interface": "Calculated figures here are r²SCAN's, unless another method is named. Al (fcc, space group Fm-3m, with a = 3.99 Å before straining) is laid with its (001) face on Ge(001), and its [1 0 0] direction along the semiconductor's [1 1 0]. The semiconductor has r²SCAN's own lattice, and the contact is strained to fit it, by +0.5% both along that direction and across it. This orientation was picked because it fits a small cell, and needn't be the one in which a real film grows. The Ge ends in a plane of 4 Ge. The next plane has 8 Al, and the one over it 8 Al. The bonds from the semiconductor to the contact, up to 1.2 times the sum of the covalent radii, are 16 Ge–Al of 2.63 to 2.77 Å. The slab has 28 Å of the semiconductor under 16 Å of the contact. The contact's far face is held on the strained crystal's sites, and is bare. Hydrogen closes every bond of the semiconductor's far face. The learned potential PET-MAD searched over where the contact begins and how the two lie, with single atoms of Al added or removed, and r²SCAN relaxed 9 of its lowest structures. The lowest of those was taken. Short anneals with that potential then found no lower arrangement of the same atoms. The search may have missed a lower structure, and kept only abrupt ones, so any mixing or further reaction of the two crystals is left out. The structure wasn't compared with a measured one.", "definitions": "The segregation energy is that of the cell with H on the lowest site found at the interface, less that with it on the lowest found in one side's interior, both as an interstitial. It is negative where the dopant prefers the interface, which reaches from about 3.2 Å under the boundary to 3.9 Å over it. The boundary is the height at which Ge, below, meets Al. The energies in sites count from that lowest site at the interface. Every cell is neutral and has one dopant, so in an interior too the dopants form a sheet. Its carriers can pass to the other side, 1 to 2 nm away, so that reference isn't a bulk crystal's at a set Fermi level. The shift is the doped cell's barrier for electrons less the clean cell's, from the electrostatic potential at the deep atoms of each side, so that it includes any band bending in the first 1 to 2 nm. The barrier for holes changes by as much the other way. A barrier lies between the Fermi level and a band edge of bulk Ge, and is negative where the Fermi level is in that band. H was also tried in place of Al or Ge, with DFT only where the potential put that near the lowest. Sites that replace different atoms are compared at the chemical potentials that the crystals Ge and Al set.", "dopant_density_in_1e14_per_cm2": 1.55, "segregation_energy_eV": {"from the interior of Ge": {"r2SCAN": -1.19, "HSE06": -1.31}, "from the interior of Al": {"r2SCAN": -0.31, "HSE06": -0.3}}, "electron_barrier_shift_eV": {"r2SCAN": -0.02, "HSE06": -0.03}, "lowest_site_at_the_interface": {"relaxed_in": "r2SCAN", "place": "the interface", "sort": "as an interstitial", "height_over_the_boundary_A": 0.5, "neighbours": "4 Al at 2.02 to 2.04 Å"}, "partition_energy_eV": {"inside Al less inside Ge": {"r2SCAN": -0.88, "HSE06": -1.01}}, "barriers_eV": {"r2SCAN": {"clean": {"for electrons": 0.16, "for holes": 0.19}, "doped": {"for electrons": 0.14, "for holes": 0.21}}, "HSE06": {"clean": {"for electrons": 0.41, "for holes": 0.34}, "doped": {"for electrons": 0.38, "for holes": 0.37}}}, "at_a_lower_density_in_r2SCAN": {"dopant_density_in_1e14_per_cm2": 0.78, "segregation_energy_eV": {"from the interior of Ge": null, "from the interior of Al": null}, "electron_barrier_shift_eV": null, "neighbours_at_the_interface": "4 Al at 2.02 to 2.05 Å"}, "over_all_sorts_of_site_in_r2SCAN": {"lowest_sort": {"at the interface": "in place of Al", "inside Ge": "as an interstitial", "inside Al": "as an interstitial"}, "segregation_energy_eV": {"from the interior of Ge": -1.26, "from the interior of Al": -0.38}, "electron_barrier_shift_eV": 0.01}, "sites": [{"relaxed_in": "r2SCAN", "place": "the interior of Ge", "sort": "as an interstitial", "height_over_the_boundary_A": -16.0, "neighbours": "2 Ge at 1.67 Å", "counts_as_the_interface": false, "energy_eV": {"r2SCAN": 1.19, "HSE06": 1.31}, "raises_the_upper_ends_levels_against_the_lowers_by_eV": {"r2SCAN": 0.5}}, {"relaxed_in": "r2SCAN", "place": "the interface", "sort": "as an interstitial", "height_over_the_boundary_A": -2.0, "neighbours": "1 Ge at 1.58 Å", "counts_as_the_interface": true, "energy_eV": {"r2SCAN": 0.25}, "electron_barrier_shift_eV": {"r2SCAN": 0.01}}, {"relaxed_in": "r2SCAN", "place": "the interface", "sort": "as an interstitial", "height_over_the_boundary_A": -1.0, "neighbours": "1 Ge at 1.65 Å and 1 Al at 1.89 Å", "counts_as_the_interface": true, "energy_eV": {"r2SCAN": 0.2}, "electron_barrier_shift_eV": {"r2SCAN": 0.0}}, {"relaxed_in": "r2SCAN", "place": "the interface", "sort": "as an interstitial", "height_over_the_boundary_A": 0.5, "neighbours": "4 Al at 2.02 to 2.04 Å", "counts_as_the_interface": true, "energy_eV": {"r2SCAN": 0.0, "HSE06": 0.0}, "electron_barrier_shift_eV": {"r2SCAN": -0.02, "HSE06": -0.03}}, {"relaxed_in": "r2SCAN", "place": "the interface", "sort": "in place of Al", "height_over_the_boundary_A": 1.7, "neighbours": "3 Al at 1.82 to 1.87 Å", "replaces_atom": 88, "moved_off_that_site_A": 1.5, "counts_as_the_interface": true, "energy_eV": {"r2SCAN": -0.07, "HSE06": -0.07}, "electron_barrier_shift_eV": {"r2SCAN": 0.01, "HSE06": 0.01}}, {"relaxed_in": "r2SCAN", "place": "the interior of Al", "sort": "as an interstitial", "height_over_the_boundary_A": 5.9, "neighbours": "4 Al at 1.84 to 1.85 Å", "counts_as_the_interface": false, "energy_eV": {"r2SCAN": 0.31, "HSE06": 0.3}}, {"relaxed_in": "r2SCAN", "place": "the interior of Al", "sort": "as an interstitial", "height_over_the_boundary_A": 9.0, "neighbours": "6 Al at 1.98 to 2.04 Å", "counts_as_the_interface": false, "energy_eV": {"r2SCAN": 0.37}}], "change_in_an_electrons_potential_energy": {"about": "In r²SCAN, with the dopant on that lowest site: the median over the other atoms in slices of 4 Å, against the deep atoms of Ge.", "height_over_the_boundary_A": [-29, -26, -22, -18, -13, -10, -6, -2, 2, 6, 10, 14, 17], "eV": [0.0, 0.0, 0.0, 0.0, 0.0, 0.0, 0.0, 0.01, 0.01, 0.02, 0.02, 0.02, 0.02]}, "why_null": ["For the lower density's energy from Ge, the lower density's energy from Al and the lower density's shift: the wider cell rearranged away from the dopant."], "structures": {"about": "Cartesian positions in Å, both relaxed in r²SCAN. The doped one has the lowest site at the interface, and began from PET-MAD's relaxed structure. Atoms count from 1.", "cell": [[8.0261, 0.0, 0.0], [0.0, 8.0261, 0.0], [0.0, 0.0, 60.7106]], "boundary_z": 37.21, "held_atoms": [1, 2, 8, 9, 15, 16, 22, 23, 29, 30, 31, 32, 33, 34, 35, 36, 128, 129, 133, 134, 138, 139, 143, 144, 148, 149, 153, 154, 158, 159, 163, 164], "clean": ["Ge 4.321 4.016 8.206", "Ge 3.968 6.022 9.535", "Ge 5.979 2.009 10.953", "Ge 6.029 4.016 12.371", "Ge 0.010 0.002 13.792", "Ge 0.005 2.009 15.214", "Ge 2.012 6.021 16.637", "Ge 4.321 0.003 8.206", "Ge 3.968 2.009 9.535", "Ge 5.979 6.022 10.953", "Ge 6.029 0.002 12.371", "Ge 0.010 4.015 13.792", "Ge 0.005 6.022 15.214", "Ge 2.012 2.008 16.637", "Ge 0.307 4.016 8.206", "Ge 7.981 6.022 9.535", "Ge 1.966 2.009 10.952", "Ge 2.016 4.015 12.371", "Ge 4.023 0.002 13.792", "Ge 4.018 2.009 15.214", "Ge 6.025 6.021 16.637", "Ge 0.308 0.003 8.206", "Ge 7.981 2.009 9.535", "Ge 1.966 6.022 10.952", "Ge 2.016 0.002 12.371", "Ge 4.023 4.015 13.792", "Ge 4.018 6.022 15.214", "Ge 6.025 2.008 16.637", "H 5.827 4.016 7.945", "H 3.671 4.016 6.823", "H 5.828 0.003 7.946", "H 3.671 0.003 6.823", "H 1.815 4.016 7.948", "H 7.686 4.016 6.822", "H 7.685 0.004 6.822", "H 1.815 0.003 7.946", "Ge 2.012 0.002 18.060", "Ge 4.019 4.015 19.483", "Ge 4.019 6.021 20.907", "Ge 6.026 2.008 22.330", "Ge 6.027 4.014 23.754", "Ge 0.007 0.001 25.177", "Ge 0.008 2.007 26.601", "Ge 2.014 6.020 28.024", "Ge 2.015 0.000 29.448", "Ge 4.022 4.013 30.872", "Ge 2.012 4.015 18.060", "Ge 4.019 0.001 19.483", "Ge 4.019 2.008 20.907", "Ge 6.026 6.021 22.330", "Ge 6.027 0.001 23.754", "Ge 0.007 4.014 25.177", "Ge 0.008 6.020 26.601", "Ge 2.014 2.007 28.024", "Ge 2.015 4.013 29.448", "Ge 4.021 0.000 30.872", "Ge 6.025 0.002 18.060", "Ge 0.006 4.014 19.483", "Ge 0.006 6.021 20.907", "Ge 2.013 2.008 22.330", "Ge 2.014 4.014 23.754", "Ge 4.020 0.001 25.177", "Ge 4.021 2.007 26.601", "Ge 6.027 6.020 28.024", "Ge 6.028 0.000 29.448", "Ge 0.008 4.013 30.872", "Ge 6.025 4.015 18.060", "Ge 0.006 0.001 19.483", "Ge 0.006 2.008 20.907", "Ge 2.013 6.021 22.330", "Ge 2.014 0.001 23.754", "Ge 4.020 4.014 25.177", "Ge 4.021 6.020 26.601", "Ge 6.027 2.007 28.024", "Ge 6.028 4.013 29.447", "Ge 0.009 0.000 30.872", "Ge 4.022 6.020 32.296", "Ge 6.029 2.006 33.722", "Ge 6.030 4.013 35.158", "Ge 0.011 -0.001 36.727", "Al 4.026 6.018 38.415", "Al 6.033 8.024 42.441", "Al 4.027 8.023 44.423", "Al 6.033 6.017 40.455", "Al 4.027 6.017 42.447", "Al 2.021 6.017 44.401", "Al 0.013 4.011 40.532", "Al 2.019 4.011 38.607", "Ge 4.022 2.006 32.296", "Ge 6.029 6.019 33.721", "Ge 6.030 0.000 35.158", "Ge 0.011 4.012 36.727", "Al 4.026 2.005 38.416", "Al 6.033 4.011 42.441", "Al 4.027 4.010 44.423", "Al 6.033 2.004 40.455", "Al 4.027 2.004 42.447", "Al 2.021 2.004 44.401", "Al 0.013 8.024 40.532", "Al 2.019 8.024 38.607", "Ge 0.009 6.019 32.296", "Ge 2.016 2.006 33.721", "Ge 2.017 4.013 35.158", "Ge 4.024 8.025 36.727", "Al 0.013 6.018 38.416", "Al 2.020 8.024 42.441", "Al 0.014 8.023 44.423", "Al 2.020 6.017 40.455", "Al 0.014 6.017 42.447", "Al 6.034 6.017 44.401", "Al 4.026 4.011 40.532", "Al 6.032 4.011 38.607", "Ge 0.009 2.007 32.296", "Ge 2.016 6.019 33.722", "Ge 2.017 0.000 35.158", "Ge 4.024 4.012 36.727", "Al 0.013 2.005 38.415", "Al 2.020 4.011 42.441", "Al 0.014 4.010 44.423", "Al 2.020 2.004 40.455", "Al 0.014 2.004 42.447", "Al 6.034 2.004 44.401", "Al 4.026 8.024 40.532", "Al 6.032 8.024 38.607", "Al 6.034 8.023 46.364", "Al 4.028 8.023 48.312", "Al 2.022 8.022 50.267", "Al 0.016 8.022 52.225", "Al 6.041 8.022 54.211", "Al 4.028 6.016 46.370", "Al 2.022 6.016 48.319", "Al 0.016 6.016 50.270", "Al 6.035 6.015 52.225", "Al 4.035 6.015 54.211", "Al 6.034 4.010 46.364", "Al 4.028 4.010 48.312", "Al 2.022 4.009 50.267", "Al 0.016 4.009 52.225", "Al 6.041 4.009 54.211", "Al 4.028 2.003 46.370", "Al 2.022 2.003 48.319", "Al 0.015 2.003 50.270", "Al 6.035 2.002 52.225", "Al 4.035 2.002 54.211", "Al 2.021 8.023 46.364", "Al 0.015 8.023 48.312", "Al 6.035 8.022 50.267", "Al 4.029 8.022 52.225", "Al 2.028 8.022 54.211", "Al 0.015 6.016 46.370", "Al 6.035 6.016 48.319", "Al 4.029 6.016 50.270", "Al 2.022 6.015 52.225", "Al 0.022 6.015 54.211", "Al 2.021 4.010 46.364", "Al 0.015 4.010 48.312", "Al 6.035 4.009 50.267", "Al 4.029 4.009 52.225", "Al 2.028 4.009 54.211", "Al 0.015 2.003 46.370", "Al 6.035 2.003 48.319", "Al 4.029 2.003 50.270", "Al 2.022 2.002 52.225", "Al 0.022 2.002 54.211"], "doped": ["Ge 4.321 4.016 8.249", "Ge 3.968 6.023 9.578", "Ge 5.979 2.008 10.994", "Ge 6.029 4.015 12.411", "Ge 0.010 0.001 13.830", "Ge 0.005 2.008 15.251", "Ge 2.012 6.020 16.672", "Ge 4.321 0.003 8.249", "Ge 3.968 2.009 9.578", "Ge 5.979 6.022 10.993", "Ge 6.029 0.002 12.411", "Ge 0.010 4.015 13.830", "Ge 0.005 6.021 15.251", "Ge 2.012 2.008 16.672", "Ge 0.307 4.016 8.249", "Ge 7.981 6.022 9.577", "Ge 1.966 2.009 10.994", "Ge 2.016 4.015 12.411", "Ge 4.023 0.001 13.830", "Ge 4.018 2.008 15.251", "Ge 6.025 6.021 16.673", "Ge 0.308 0.003 8.248", "Ge 7.981 2.009 9.578", "Ge 1.966 6.022 10.993", "Ge 2.016 0.002 12.411", "Ge 4.023 4.015 13.830", "Ge 4.018 6.021 15.251", "Ge 6.025 2.007 16.672", "H 5.828 4.016 7.988", "H 3.671 4.016 6.865", "H 5.828 0.003 7.988", "H 3.672 0.003 6.865", "H 1.815 4.016 7.990", "H 7.686 4.016 6.865", "H 7.685 0.004 6.864", "H 1.815 0.003 7.988", "Ge 2.013 0.001 18.094", "Ge 4.019 4.014 19.516", "Ge 4.020 6.020 20.938", "Ge 6.026 2.007 22.359", "Ge 6.027 4.013 23.781", "Ge 0.007 0.000 25.204", "Ge 0.007 2.006 26.626", "Ge 2.015 6.019 28.046", "Ge 2.015 -0.002 29.469", "Ge 4.020 4.013 30.893", "Ge 2.013 4.014 18.094", "Ge 4.019 0.001 19.516", "Ge 4.019 2.007 20.938", "Ge 6.026 6.020 22.360", "Ge 6.027 0.000 23.781", "Ge 0.007 4.013 25.204", "Ge 0.007 6.019 26.626", "Ge 2.015 2.006 28.048", "Ge 2.015 4.014 29.469", "Ge 4.020 -0.002 30.893", "Ge 6.026 0.001 18.094", "Ge 0.006 4.014 19.516", "Ge 0.007 6.020 20.938", "Ge 2.013 2.007 22.360", "Ge 2.014 4.013 23.782", "Ge 4.021 0.000 25.204", "Ge 4.021 2.006 26.627", "Ge 6.028 6.019 28.050", "Ge 6.028 0.000 29.472", "Ge 0.011 4.013 30.893", "Ge 6.026 4.014 18.094", "Ge 0.006 0.001 19.516", "Ge 0.007 2.007 20.938", "Ge 2.013 6.020 22.360", "Ge 2.014 0.000 23.782", "Ge 4.021 4.013 25.204", "Ge 4.022 6.019 26.626", "Ge 6.028 2.006 28.049", "Ge 6.028 4.012 29.472", "Ge 0.011 -0.002 30.893", "Ge 4.020 6.019 32.318", "Ge 6.029 2.006 33.724", "Ge 6.030 4.002 35.162", "Ge -0.010 0.015 36.734", "Al 4.031 6.017 38.397", "Al 6.034 8.024 42.446", "Al 4.030 8.024 44.433", "Al 6.033 6.016 40.457", "Al 4.039 6.016 42.472", "Al 2.021 6.016 44.432", "Al 0.029 4.025 40.527", "Al 2.019 4.054 38.597", "Ge 4.015 2.006 32.314", "Ge 6.029 6.019 33.740", "Ge 6.030 0.009 35.161", "Ge -0.009 3.995 36.735", "Al 4.007 2.004 38.434", "Al 6.034 4.008 42.446", "Al 4.030 4.008 44.433", "Al 6.033 2.003 40.473", "Al 4.038 2.003 42.454", "Al 2.021 2.003 44.414", "Al 0.029 8.007 40.527", "Al 2.019 7.977 38.596", "Ge 0.011 6.019 32.318", "Ge 2.016 2.005 33.751", "Ge 2.017 4.015 35.184", "Ge 4.044 8.041 36.735", "Al 0.008 6.017 38.396", "Al 2.021 8.042 42.470", "Al 0.012 8.024 44.433", "Al 2.020 6.016 40.566", "Al 0.002 6.016 42.472", "Al 6.034 6.016 44.417", "Al 4.011 4.024 40.527", "Al 6.032 4.001 38.631", "Ge 0.017 2.005 32.314", "Ge 2.016 6.019 33.745", "Ge 2.017 -0.004 35.185", "Ge 4.044 3.995 36.735", "Al 0.033 2.004 38.434", "Al 2.021 3.990 42.470", "Al 0.012 4.008 44.433", "Al 2.020 2.003 40.441", "Al 0.003 2.003 42.453", "Al 6.034 2.003 44.410", "Al 4.011 8.008 40.527", "Al 6.033 8.032 38.631", "Al 6.035 8.025 46.368", "Al 4.030 8.021 48.320", "Al 2.022 8.023 50.268", "Al 0.016 8.022 52.225", "Al 6.041 8.022 54.211", "Al 4.031 6.016 46.383", "Al 2.022 6.016 48.331", "Al 0.013 6.016 50.271", "Al 6.036 6.015 52.225", "Al 4.035 6.015 54.211", "Al 6.035 4.006 46.368", "Al 4.030 4.010 48.320", "Al 2.022 4.007 50.268", "Al 0.016 4.009 52.225", "Al 6.041 4.009 54.211", "Al 4.029 2.003 46.376", "Al 2.022 2.003 48.321", "Al 0.015 2.002 50.272", "Al 6.036 2.002 52.225", "Al 4.035 2.002 54.211", "Al 2.022 8.021 46.378", "Al 0.014 8.021 48.320", "Al 6.035 8.020 50.272", "Al 4.029 8.022 52.225", "Al 2.028 8.022 54.211", "Al 0.012 6.016 46.383", "Al 6.035 6.016 48.322", "Al 4.031 6.016 50.272", "Al 2.022 6.015 52.225", "Al 0.022 6.015 54.211", "Al 2.022 4.011 46.378", "Al 0.014 4.010 48.320", "Al 6.035 4.011 50.272", "Al 4.029 4.009 52.225", "Al 2.028 4.009 54.211", "Al 0.014 2.003 46.376", "Al 6.035 2.003 48.329", "Al 4.030 2.002 50.273", "Al 2.022 2.002 52.225", "Al 0.022 2.002 54.211", "H 2.017 6.023 38.085"]}, "run_times": ["r²SCAN relaxation in our DFT code, 41 runs (164 to 165 atoms): 214 to 981 s each on 16 vCPUs (AMD EPYC).", "search of the dopant's sites with the learned potential PET-MAD (164 atoms): 368 s on 16 vCPUs (Intel Xeon).", "r²SCAN single point in our DFT code, 21 runs (1 to 165 atoms): 5 to 486 s each on 16 vCPUs (AMD EPYC).", "r²SCAN relaxation in our DFT code, 10 runs (165 to 329 atoms): 268 to 777 s each on 32 vCPUs (AMD EPYC).", "HSE06 single point in our DFT code, 5 runs (164 to 165 atoms): 260 to 412 s each on 60 vCPUs (AMD EPYC, Intel Xeon).", "HSE06 single point in our DFT code, 5 runs (164 to 165 atoms): 134 to 186 s each on 32 vCPUs (AMD EPYC).", "HSE06 single point in our DFT code (1 atoms): 12 s on 16 vCPUs (AMD EPYC).", "r²SCAN single point in our DFT code, 4 runs (328 to 329 atoms): 460 to 834 s each on 32 vCPUs (AMD EPYC).", "r²SCAN band edges of a bulk crystal in our DFT code, 2 runs (2 atoms): 6 to 7 s each on 16 vCPUs (AMD EPYC).", "HSE06 band edges of a bulk crystal in our DFT code (2 atoms): 9 s on 16 vCPUs (AMD EPYC)."]}